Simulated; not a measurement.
{"formula": "LiIn3Cl6", "space_group": "Fm-3m", "property": "orbital make-up of the electronic states", "method": {"name": "r²SCAN+rVV10, with Löwdin's projections of the states", "program": "our DFT code", "known_error": "In our tests on 61 crystals, our DFT code and VASP agreed within 0.05 eV on a centre and 1 point on a share nine times in ten, but another choice of orbitals often changes a share by 10 to 60% of itself, and typically moves a centre by 0.1 eV, or by 0.3 for an early metal's d and 0.7 for a metal's p."}, "notes": ["Our DFT code projects the states on free atoms' orbitals, made orthogonal by Löwdin's method, and our own script averages over energy, so counts and shares are approximate.", "A shell's centre is the mean energy of the middle 80% of its filled states, over all its element's atoms, and its marks are the means around their 10% and 90% points. Its count includes its share of the bonds, so a formally empty shell has one too.", "Energies are from the valence-band top, and states are counted down to −17 eV. A shell may have gaps between its marks, so its centre is a mean and needn't be a level. Weight in a distant band can pull a mark far out, and the centre too.", "The shares of the highest filled and the lowest empty state are means over any states that are degenerate with them. Those within 0.3 eV can differ, since a flatter band nearby can outweigh that state.", "The rest of the states lies in shells that aren't named, such as most elements' outer s, or in no orbital, as between the atoms. Most metals' empty p shells aren't projected on, so their neighbours' counts and shares take in part of that weight.", "These states are calculated without spin–orbit coupling, which would split In 5p.", "The remaining notes are on the crystal's structure and ground state.", "The gap of a halide in r²SCAN+rVV10 is typically 25 to 35% too narrow, by our tests."], "structure": {"cell": {"a": 9.984}, "sites": [["Li", "4a", 0, 0, 0], ["In", "4b", 0.5, 0.5, 0.5], ["In", "8c", 0.25, 0.25, 0.25], ["Cl", "24e", 0.2496, 0, 0]], "relaxed_in": "r²SCAN+rVV10", "starting_structure": "a calculated one from the Open Quantum Materials Database"}, "values": {"filled_shells": {"In 5s": {"electrons_per_atom": 1.6, "centre_eV": -2.13, "lower_mark_eV": -6.5, "upper_mark_eV": -0.2}, "In 5p": {"electrons_per_atom": 0.9, "centre_eV": null, "lower_mark_eV": null, "upper_mark_eV": -1.8}, "Cl 3p": {"electrons_per_atom": 5.5, "centre_eV": -2.07, "lower_mark_eV": -3.9, "upper_mark_eV": -0.9}}, "shares_within_0.3_eV_of_the_valence_band_top_percent": {"In 5s": 58, "Cl 3p": 41, "In 5p": 1, "the rest": 1}, "shares_within_0.3_eV_of_the_conduction_band_bottom_percent": {"In 5s": 50, "Cl 3p": 24, "the rest": 25}, "shares_of_the_highest_filled_state_percent": {"In 5s": 55, "Cl 3p": 44}, "shares_of_the_lowest_empty_state_percent": {"In 5s": 51, "Cl 3p": 21, "the rest": 28}}, "ground_state": {"method": "r²SCAN+rVV10", "program": "our DFT code", "energy_above_hull_meV_per_atom": 19, "magnetic_order": "none"}, "notes_on_the_results": {"notes": ["Part of In 5p lies far down, among the s bands, which pull its lower mark down to −14.6 eV, and can pull its centre too, which comes out at −6.30 eV, so neither is given as a value."]}, "run_times": {"this_property": ["Our DFT code, r²SCAN+rVV10 single point with density of states (10 atoms, 5×5×5 k-mesh, 10×10×10 k-mesh for the density of states): 18 s on 16 vCPUs (Intel Xeon)."]}}